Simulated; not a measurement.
{"formula": "Ru3Pt5", "space_group": "P4/mmm", "property": "plasma frequency and Fermi velocity", "method": {"name": "r²SCAN", "program": "The DFT code and BoltzTraP2 26.3.1", "known_error": "In our tests on 28 metals, its plasma frequencies missed the measured ones by 13% in the median and were mostly too high, most of all in the magnets Fe and FeSn, at 1.7 and 2.6 times the measured."}, "notes": ["BoltzTraP2 interpolated the bands from 1143 irreducible k-points. The sums over the Fermi surface are at 300 K, without spin–orbit coupling. The plasma frequency is Drude's, unscreened. All electrons are taken to have one mean free path λ, which isn't calculated. Correlations that make electrons heavier are left out.", "These are the figures of the magnetic order that is given, and can change much with that order.", "The remaining notes are on the crystal's structure and ground state.", "The magnetic orders were compared without spin–orbit coupling, which is strong on Ru, and can change which is lowest."], "caution": "The crystal's structure or ground state is in some doubt; see the notes after the results.", "values": {"plasma_frequency_eV": 6.33, "rms_fermi_velocity_1e5_m_per_s": 4.42, "resistivity_times_mean_free_path_1e-16_ohm_m2": 5.91, "lowest_plasma_frequency_eV": 4.74, "highest_plasma_frequency_eV": 6.99, "resistivity_times_mean_free_path_along_best_axis_1e-16_ohm_m2": 4.83, "resistivity_times_mean_free_path_along_worst_axis_1e-16_ohm_m2": 10.7, "spin_polarisation_of_current_percent": -1}, "structure": {"cell": {"a": 2.729, "c": 15.704}, "sites": [["Ru", "1a", 0, 0, 0], ["Ru", "2h", 0.5, 0.5, 0.376], ["Pt", "1b", 0, 0, 0.5], ["Pt", "2g", 0, 0, 0.2555], ["Pt", "2h", 0.5, 0.5, 0.1204]], "relaxed_in": "r²SCAN", "starting_structure": "a calculated one from the Alexandria database"}, "ground_state": {"method": "r²SCAN", "program": "dft", "energy_above_hull_meV_per_atom": 51, "magnetic_order": "ferrimagnetic", "kind_of_order_is_decided_in_this_method": false}, "notes_on_the_results": {"notes": ["The plasma frequency is 6.99 eV in the ab plane and 4.74 along c, with a root mean square of 6.33.", "The resistivity times λ is 4.83 × 10⁻¹⁶ Ω m² in the ab plane and 10.7 along c, with a harmonic mean of 5.91.", "The mean plasma frequency is 4.45 eV for the majority spin and 4.50 eV for the minority spin, which add in squares. In these sums the two spins have 0.52 and 0.63 states per eV and atom, with root-mean-square velocities of 4.62 and 4.25 × 10⁵ m/s. With one relaxation time, the current's spin polarisation is 1%, in favour of the minority spin.", "The remaining notes are on the crystal's structure and ground state.", "The magnetic order is undecided, since the lowest states are too close to rank with confidence. DFT often gives a metal weak moments that the real one lacks, so this one's may not be real."]}, "run_times": {"this_property": ["r²SCAN single point with band energies, 9 runs (8 atoms, 784 k-points, spin-polarised): from 16 s (bands at 77 k-points) to 36 s (bands at 320 k-points) on 16 vCPUs, summing to 4.0 min.", "BoltzTraP2, band interpolation and Boltzmann transport, 4 runs (8 atoms, 39 bands): from 13 s (77 irreducible k-points) to 38 s (1,143 irreducible k-points) on 4 vCPUs (AMD EPYC), summing to 98 s.", "Together these used 70 vCPU-minutes."]}}